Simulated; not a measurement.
{"formula": "Sr2CuO2Br2", "space_group": "I4/mmm", "property": "relaxed structure and ground state", "method": {"name": "PBEsol", "program": "dft", "in_general": "The crystal is relaxed with density functional theory in a plane-wave PAW code, using PBEsol, a GGA functional, with spin. DFT starts from a learned potential's guess (PET-MAD or PET-OMat) where that lies near the starting structure, and from the starting structure too where the guess goes far. A few collinear magnetic orders are tried wherever a moment survives, and the relaxation keeps the starting symmetry unless such an order lowers it. All this is at 0 K, for perfectly ordered crystals, without zero-point energy, spin–orbit coupling, a Hubbard U or long-range dispersion forces."}, "structure": {"cell": {"a": 3.939, "c": 17.56}, "sites": [["Sr", "4e", 0, 0, 0.4051], ["Cu", "2a", 0, 0, 0], ["O", "4c", 0, 0.5, 0], ["Br", "4e", 0, 0, 0.1754]], "relaxed_in": "PBEsol", "starting_structure": "a calculated one from the Materials Project", "before_relaxation": {"space_group": "I4/mmm", "cell": {"a": 3.994, "c": 18.932}, "sites": [["Sr", "4e", 0, 0, 0.4101], ["Cu", "2a", 0, 0, 0], ["O", "4c", 0, 0.5, 0], ["Br", "4e", 0, 0, 0.1679]]}}, "values": {"volume_Å3_per_atom": 19.46, "density_g_per_cm3": 5.25, "formation_energy_eV_per_atom": -1.987, "band_gap_eV": 0.0, "magnetic_order": "none"}, "notes_on_the_results": {"notes": ["Relaxed Sr₂CuO₂Br₂: space group I4/mmm, 7 atoms in the primitive cell, 19.46 Å³ per atom, 5.25 g/cm³", "Neighbours: Sr has 4 O at 2.58 Å, 5 Br (4 at 3.12 and 1 at 4.03 Å), 4 Cu at 3.25 Å and 5 Sr (1 at 3.33 and 4 at 3.94 Å). Cu has 4 O at 1.97 Å and 2 Br at 3.08 Å [CuO₄Br₂ octahedron, uneven bonds]. O has 2 Cu at 1.97 Å (180° apart) and 4 Sr at 2.58 Å. Br has 1 Cu at 3.08 Å and 5 Sr (4 at 3.12 and 1 at 4.03 Å). The shortest Cu–Cu distance is 3.94 Å.", "The strongest bonds, judged by their lengths, form layers, and the shortest contact between those is Br–Br at 3.82 Å.", "Formation energy: −1.987 eV per atom, from fcc Sr (space group Fm-3m), fcc Cu (space group Fm-3m), O₂ molecules and solid Br₂ (space group Cmce).", "Magnetism: no moments. Weak ones appear on a coarse mesh of k-points, but not on the finest.", "Band gap (PBEsol): none, so it is a metal. The density of states at the Fermi level, averaged over about 0.1 eV, is 0.12 per eV per atom."]}, "run_times": {"this_calculation": ["PBEsol single point, 8 runs: from 2 s (7 atoms, 128 k-points, light settings) to 14 s (14 atoms, 100 k-points, spin-polarised, light settings) on 4 vCPUs (AMD EPYC), summing to 53 s.", "PBEsol relaxation, 8 runs (spin-polarised): from 21 s (7 atoms, 675 k-points, 6 steps) to 48 s (14 atoms, 400 k-points, 2 steps) on 16 vCPUs, summing to 4.1 min.", "PBEsol single point with band energies (7 atoms, 400 k-points, bands at 157 k-points): 12 s on 4 vCPUs (AMD EPYC).", "Together these used 70 vCPU-minutes."]}}